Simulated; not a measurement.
{"material": "amorphous Si₇₁P₁₈Y₁₁ oxide", "nominal_atomic_percent": {"O": 67.05, "P": 5.93, "Si": 23.39, "Y": 3.62}, "how_its_cells_were_made": "The learned potential PET-MAD-S 1.6 cooled 6 melts of about 101 atoms (starting temperature 4100 to 4400 K) at 90 to 98 K/ps, with its pressure corrected to DFT's, to 45% of their starting temperature, and then to 300 K in a few ps. VASP, in r²SCAN+rVV10 without spin, then relaxed each glass's atoms and volume at 0 K. Springs kept the hot anions from pairing. So fast a quench leaves more disorder than a real glass has, and the composition may really crystallise or unmix.", "cell": "Number 3 of 6. One cell's values scatter about the glass's.", "atoms_in_the_cell": {"O": 69, "P": 6, "Si": 24, "Y": 4}, "structure": {"method": "A learned potential's quench, last relaxed in r²SCAN+rVV10 by our DFT code.", "cubic_cell_side_angstrom": 11.335, "positions_angstrom": {"O": [[9.45, 9.65, 1.75], [2.03, 9.19, 4.39], [8.4, 5.95, 3.61], [10.66, 0.21, 9.59], [2.38, 1.04, 6.43], [1.71, 4.59, 3.06], [4.23, 3.8, 6.92], [2.69, 6.29, 0.12], [0.32, 1.99, 7.82], [1.38, 1.65, 10.28], [0.87, 5.68, 9.64], [6.98, 8.42, 0.41], [3.22, 6.68, 2.68], [0.92, 10.34, 7.01], [5.75, 11.02, 2.09], [2.8, 11.1, 8.72], [4.61, 7.96, 0.87], [8.75, 3.33, 2.96], [9.82, 4.27, 5.1], [3.98, 10.93, 4.09], [8.46, 4.62, 9.97], [8.78, 1.41, 6.57], [10.65, 5.1, 2.65], [6.86, 7.37, 5.2], [1.25, 6.8, 4.46], [8.55, 4.83, 7.4], [1.69, 3.51, 6.05], [3.46, 9.95, 6.48], [6.25, 7.99, 2.73], [3.3, 5.32, 5.02], [6.21, 3.78, 4.49], [3.96, 1.49, 10.31], [3.05, 10.51, 11.2], [10.17, 10.75, 4.13], [0.74, 4.65, 0.72], [0.9, 7.56, 7.72], [6.11, 1.26, 4.26], [6.46, 5.76, 8.42], [11.13, 5.23, 7.27], [9.66, 9.35, 10.25], [0.21, 2.75, 2.38], [4.44, 8.31, 4.68], [7.42, 9.28, 8.8], [9.86, 9.03, 7.68], [2.4, 5.53, 7.51], [0.27, 1.68, 5.03], [6.97, 0.32, 7.92], [6.67, 2.64, 7.12], [8.81, 7.03, 9.03], [6.27, 6.02, 1.11], [2.08, 8.57, 1.25], [11.29, 8.51, 3.24], [0.55, 9.36, 9.18], [6.39, 9.98, 4.46], [10.4, 2.79, 10.07], [8.36, 0.96, 2.38], [6.32, 2.72, 2.23], [1.76, 11.06, 2.17], [7.53, 11.33, 10.51], [8.24, 2.15, 8.97], [0.37, 10.25, 0.14], [5.19, 10.54, 9.56], [2.68, 3.88, 10.37], [8.25, 2.71, 0.34], [4.14, 2.6, 3.55], [11.31, 8.54, 5.72], [2.68, 2.34, 1.17], [9.37, 6.71, 5.88], [8.83, 8.54, 4.04]], "P": [[11.01, 10.12, 10.13], [0.79, 8.29, 4.49], [6.1, 7.47, 1.19], [5.64, 2.67, 3.66], [0.49, 4.19, 2.16], [7.68, 1.65, 7.59]], "Si": [[0.05, 1.7, 9.4], [7.9, 2.4, 1.88], [9.35, 4.68, 3.58], [2.44, 5.87, 3.8], [7.98, 5.64, 8.8], [2.93, 4.48, 6.41], [8.8, 3.07, 10.19], [1.79, 5.13, 10.84], [0.98, 6.02, 8.06], [6.78, 10.71, 9.27], [1.87, 10.15, 0.9], [8.88, 8.63, 8.92], [1.09, 2.04, 6.36], [3.8, 11.24, 9.97], [2.4, 10.95, 7.2], [5.58, 11.15, 3.64], [3.51, 9.61, 4.92], [9.9, 9.48, 3.23], [3.15, 7.38, 1.2], [9.78, 5.25, 6.44], [2.72, 2.35, 10.93], [6.0, 8.41, 4.25], [8.4, 7.17, 4.69], [0.15, 8.97, 7.46]], "Y": [[7.6, 10.45, 1.09], [9.54, 1.33, 4.46], [2.17, 1.58, 3.05], [6.1, 4.61, 6.61]]}}, "density": {"method": "The volume that VASP's r²SCAN+rVV10 gave after the learned potential's quench.", "known_error": "It was 4% from the measured density (root mean square) in 45 oxide glasses and dense films.", "g_per_cm3": 2.64}, "thermal_conductivity": {"method": "Calculated by the harmonic theory of Allen and Feldman, in r²SCAN+rVV10 without spin, by our plane-wave PAW DFT code. That relaxed the cell's atoms again at its volume, to 0.003 eV/Å, and found its force constants by perturbation theory, at 500 eV and Γ. They were interpolated to 4×4×4 wavevectors, with the long-ranged forces of the Born charges. A mode's diffusivity sums its couplings to the others by the heat flux, and we gave that sum's delta function a Gaussian's standard deviation of 1.4 meV, which is four spacings of the lower half of the modes. The modes have Bose–Einstein statistics, and the structure is frozen at every temperature. Anharmonicity, the long free paths of sound waves, any electrons' heat and a film's interfaces are left out.", "known_error": "It usually reads low, and it failed its check on films. For about 55 bulk oxide glasses at room temperature, it gave a median 0.8 of the measured value, and 0.65 to 1.1 for eight in ten. About a quarter of those were measured as diffusivities, which we multiplied by our own heat capacities. For 19 oxide and nitride films the median was 0.8 too, but that range was 0.5 to 1.6, and it predicted the changes between one laboratory's films no better than assuming none. In–Zn and In–Ga–Zn oxides read 0.45 to 0.75, and no oxide of Hf or Zr could be checked. Other temperatures are nearly unchecked, and the cold values can be much lower still, as Si₃N₄'s was at 100 K.", "at_300_k_w_per_m_k": 0.774, "along_x_y_and_z_at_300_k_w_per_m_k": [0.697, 0.843, 0.781], "by_temperature_w_per_m_k": {"100 K": 0.412, "150 K": 0.549, "200 K": 0.646, "250 K": 0.718, "300 K": 0.774, "400 K": 0.853, "500 K": 0.905, "600 K": 0.94}}, "dielectric_response": {"method": "Perturbation theory in r²SCAN+rVV10 by our DFT code, on a shifted 2×2×2 mesh, with the ions' part from the harmonic modes at Γ. One soft mode can dominate that part in a cell.", "known_error": "These weren't themselves checked against measurements. In 356 oxide cells both constants were a median 2% above those of a method in VASP, whose static constant erred by about 25% against measured oxides. That one was 1.6 to 1.8 times too high for five of nine films with much La or Zr, and only 0.4 to 0.6 of the four highest measured constants, those of Nb₂O₅, SrTa₂O₆, LaLuO₃ and a bismuth borate.", "electronic_dielectric_constant": 2.37, "static_dielectric_constant": 5.3, "mean_born_charges_e": {"O": -1.67, "P": 3.57, "Si": 3.31, "Y": 3.53}}, "run_times": ["r²SCAN+rVV10 relaxation, perturbation theory with a field and Allen–Feldman sums in our DFT code (103 atoms): 445 s on 16 vCPUs (AMD EPYC)."]}